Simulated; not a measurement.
{"formula": "Fe2HfF8", "space_group": "I-42m", "property": "orbital make-up of the electronic states", "method": {"name": "r²SCAN+U (U = 2.5 eV on Fe), with Löwdin's projections of the states", "program": "our DFT code", "known_error": "In our tests on eleven compounds of Cr to Ni, VASP's U, which acts on other orbitals than our DFT code's, gave the d states 1 to 9 points more of the valence edge, in one made the lowest empty state another band's, and moved the d states' centre up by up to 0.4 eV and the anion's p down by up to 0.6 in the five where those were compared, while another choice of orbitals often changes a share by 10 to 60% of itself."}, "notes": ["Our DFT code projects the states on free atoms' orbitals, made orthogonal by Löwdin's method, and our own script averages over energy, so counts and shares are approximate.", "A shell's centre is the mean energy of the middle 80% of its filled states, over all its element's atoms, and its marks are the means around their 10% and 90% points. Its count includes its share of the bonds, so a formally empty shell has one too.", "What a shell has below the lowest energy that is counted, as in the 2s bands of N, O and F, is left out, so its count can be short.", "Energies are from the valence-band top, and states are counted down to −12 eV. A shell may have gaps between its marks, so its centre is a mean and needn't be a level. Weight in a distant band can pull a mark far out, and the centre too.", "The U lowers the filled states of the shell that it acts on and raises the empty ones, so these figures depend on its size.", "The shares of the highest filled and the lowest empty state are means over any states that are degenerate with them. Those within 0.3 eV can differ, since a flatter band nearby can outweigh that state.", "The rest of the states lies in shells that aren't named, such as most elements' outer s, or in no orbital, as between the atoms. Most metals' empty p shells aren't projected on, so their neighbours' counts and shares take in part of that weight.", "These states are calculated without spin–orbit coupling, which would split Hf 5d.", "The remaining notes are on the crystal's structure and ground state.", "In our tests on five chlorides and bromides, the gap in r²SCAN with a U was up to 1.5 eV too narrow. We have tested no fluoride, whose gap may be several eV too narrow.", "r²SCAN+U can choose the wrong magnetic order, or give one to a crystal that really has none."], "caution": "The crystal's structure or ground state is in some doubt; see the notes after the results.", "values": {"filled_shells": {"Fe 3d": {"electrons_per_atom": 6.1, "centre_eV": -3.27, "lower_mark_eV": -6.5, "upper_mark_eV": -0.4}, "Hf 5d": {"electrons_per_atom": 1.4, "centre_eV": -6.56, "lower_mark_eV": -7.5, "upper_mark_eV": -4.6}, "F 2p": {"electrons_per_atom": 5.6, "centre_eV": -5.31, "lower_mark_eV": -7.1, "upper_mark_eV": -3.6}}, "shares_within_0.3_eV_of_the_valence_band_top_percent": {"Fe 3d": 94, "F 2p": 5}, "shares_within_0.3_eV_of_the_conduction_band_bottom_percent": {"Fe 3d": 92, "Hf 5d": 3, "F 2p": 3, "the rest": 2}, "shares_of_the_highest_filled_state_percent": {"Fe 3d": 93, "F 2p": 7}, "shares_of_the_lowest_empty_state_percent": {"Fe 3d": 82, "Hf 5d": 4, "F 2p": 2, "the rest": 12}}, "structure": {"cell": {"a": 4.954, "c": 10.591}, "sites": [["Fe", "4e", 0, 0, 0.3236], ["Hf", "2a", 0, 0, 0], ["F", "8i", 0.186, 0.186, 0.1694], ["F", "8i", 0.2294, 0.2294, 0.4363]], "relaxed_in": "r²SCAN+U (U = 2.5 eV on Fe)", "starting_structure": "a calculated one from the Open Quantum Materials Database"}, "ground_state": {"method": "r²SCAN+U", "program": "our DFT code", "energy_above_hull_meV_per_atom": 9, "magnetic_order": "antiferromagnetic"}, "notes_on_the_results": {"notes": ["The remaining notes are on the crystal's structure and ground state.", "The crystal's relaxation began in space group I-4 with 11 atoms in the primitive cell, and ended within 0.03 Å of the higher symmetry of space group I-42m.", "The electrons with a U may settle in several states, and this is the lowest that a search found in this cell."]}, "run_times": {"this_property": ["Our DFT code, r²SCAN+U single point with density of states (11 atoms, 6×6×6 k-mesh, 13×13×13 k-mesh for the density of states, spin-polarised): 58 s on 16 vCPUs (AMD EPYC)."]}}